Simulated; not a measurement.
{"formula": "SnSb2Te4", "space_group": "R-3m", "property": "effective masses", "method": {"name": "HSE06 with spin–orbit coupling and without phonons, as the bare bands' conductivity masses, averaged over each edge's carriers at 300 K", "program": "dft"}, "notes": ["Coordinates of k are in the reciprocal axes of the conventional cell.", "The remaining notes are on the crystal's structure and ground state.", "Without spin–orbit coupling, a narrow gap in r²SCAN+rVV10 of a compound of Sb, Te, Hg or Tl can be too wide as well as too narrow.", "With spin–orbit coupling a gap in r²SCAN+rVV10 is usually too narrow, so it needn't be nearer the real one than the gap without."], "caution": "Some of these results are doubtful; see the notes after them.", "structure": {"cell": {"a": 4.337, "c": 41.914}, "sites": [["Sn", "3a", 0, 0, 0], ["Sb", "6c", 0, 0, 0.4254], ["Te", "6c", 0, 0, 0.1317], ["Te", "6c", 0, 0, 0.2884]], "relaxed_in": "r²SCAN+rVV10", "starting_structure": "a calculated one from the Materials Project"}, "values": {"electron_mass_mₑ": 0.093, "electron_mass_in_the_lightest_direction_mₑ": 0.065, "electron_mass_in_the_heaviest_direction_mₑ": 0.66, "electron_density_of_states_mass_mₑ": 0.1, "effective_density_of_conduction_states_at_300_K_per_cm3": 8e+17, "hole_mass_mₑ": 0.088, "hole_mass_in_the_lightest_direction_mₑ": 0.065, "hole_mass_in_the_heaviest_direction_mₑ": 0.3, "hole_density_of_states_mass_mₑ": 0.085, "effective_density_of_valence_states_at_300_K_per_cm3": 6.2e+17}, "ground_state": {"method": "r²SCAN+rVV10", "program": "dft", "energy_above_hull_meV_per_atom": 1, "magnetic_order": "none"}, "notes_on_the_results": {"notes": ["Electrons at 300 K, from the DFT code's levels in HSE06, with spin–orbit coupling. The sums are on a k-mesh of 110,592 points, which is filled where there are carriers. HSE06's levels were found at 125 distinct points, and give a gap of 0.11 eV. The electrons lie in one valley at the zone-boundary point k = (0, 0, 1.5).", "Over all their valleys, the conductivity mass is 0.065 mₑ in the ab plane and 0.66 along c, with a harmonic mean of 0.093. The density-of-states mass is 0.10 mₑ, and so the complexity factor is 1.1, which is that mass over the conductivity mass's harmonic mean in all three directions, both unrounded, to the power 3/2. Among the calculated states within 0.1 eV of the edge, the next band lies at least 0.50 eV higher at the same wavevector.", "About 4% of the electrons lie well away from the edge, where they were counted only on a coarse k-mesh, and as carrying no current.", "The least direct gap is only 0.11 eV. Light masses often go nearly as that gap, and then share HSE06's error in it. Their mean at 300 K can be well above the mass at the edge itself.", "Holes at 300 K, from the DFT code's levels in HSE06, with spin–orbit coupling. The sums are on a k-mesh of 187,272 points, which is filled where there are carriers. HSE06's levels were found at 1,227 distinct points, and give a gap of 0.11 eV. Of the holes, 93% lie in one valley at the zone-boundary point k = (0, 0, 1.5) and 7% in six valleys near k = (0.17, 0, 0.87), 0.15 eV further from the gap.", "Over all their valleys, the conductivity mass is 0.065 mₑ in the ab plane and 0.30 along c, with a harmonic mean of 0.088. The density-of-states mass is 0.085 mₑ, and so the complexity factor is 0.9, which is that mass over the conductivity mass's harmonic mean in all three directions, both unrounded, to the power 3/2. Among the calculated states within 0.1 eV of the edge and the valleys within 0.2 eV, the next band lies at least 0.66 eV lower at the same wavevector.", "HSE06 can misplace one valley against another by 0.1 eV. The assured values, the least that are left with any one moved that far, though none beyond 0.2 eV is moved towards the edge, are 0.081 mₑ for the density-of-states mass and 0.9 for the complexity factor. With such a move either way, of the farther valleys too, or with none, the conductivity mass is estimated at 0.063 to 0.11 mₑ in whichever direction is then lightest, and 0.18 to 0.32 in the heaviest."], "on_the_method": {"known_error": "We have no test on so narrow a gap, and in our tests on 15 crystals without moments and with gaps over 1 eV, HSE06's electron masses were typically 10% from the measured ones, while holes' are less sure."}}, "run_times": {"this_property": ["HSE06 single point with band energies (7 atoms, 100 k-points, bands at 7 k-points): 2.8 min on 16 vCPUs (AMD EPYC).", "r²SCAN single point with band energies, 2 runs (7 atoms, 49 k-points, bands at 59 k-points): 9 to 11 s each on 4 vCPUs (AMD EPYC).", "r²SCAN+SOC single point with band energies, 2 runs (7 atoms, 49 k-points, bands at 59 k-points): 35 to 39 s each on 16 vCPUs (AMD EPYC).", "HSE06+SOC single point with band energies, 114 runs (7 atoms, 49 k-points): from 2.1 min (bands at 1 k-point) to 39 min (bands at 14 k-points) on 16 vCPUs, summing to 23 h.", "Together these used 375 vCPU-hours."]}}